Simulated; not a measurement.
{"formula": "Cu2CdSnTeSe3", "space_group": "Cm", "property": "band gap", "method": {"name": "HSE06, without phonons or spin–orbit coupling, but for the values that name the coupling", "program": "dft", "known_error": "In our tests on 80 compounds of Cu or Ag, HSE06 missed the measured gap by 0.35 eV on average, and was usually too narrow."}, "notes": ["The change that spin–orbit coupling makes to the gap is from HSE06 made self-consistent with it.", "The remaining notes are on the crystal's structure and ground state.", "r²SCAN+rVV10 puts Cu's and Ag's filled d levels too high, so such a compound's gap is typically 0.6 to 1.1 eV too narrow, and can close."], "structure": {"cell": {"a": 8.385, "b": 8.365, "c": 7.141, "beta": 125.45}, "sites": [["Cu", "4b", 0, 0.237, 0], ["Cd", "2a", 0.4948, 0, 0.4763], ["Sn", "2a", 0.98, 0, 0.4839], ["Te", "2a", 0.383, 0, 0.777], ["Se", "2a", 0.8825, 0, 0.7668], ["Se", "4b", 0.352, 0.257, 0.2074]], "relaxed_in": "r²SCAN+rVV10", "starting_structure": "a calculated one from the Open Quantum Materials Database"}, "values": {"band_gap_eV": 0.6, "gap_type": "direct", "valence_top_at": "Γ", "conduction_bottom_at": "Γ", "least_direct_gap_eV": 0.6, "band_gap_with_spin_orbit_eV": 0.5, "least_direct_gap_with_spin_orbit_eV": 0.5}, "ground_state": {"method": "r²SCAN+rVV10", "program": "dft", "energy_above_hull_meV_per_atom": 21, "band_gap_eV": 0.0, "band_gap_with_spin_orbit_eV": 0.0, "magnetic_order": "none"}, "notes_on_the_results": {"notes": ["The structure was relaxed as a metal's, since r²SCAN+rVV10 leaves it no gap."]}, "run_times": {"this_property": ["HSE06 single point with band energies, 4 runs (8 atoms): from 32 s (48 k-points, bands at 5 k-points) to 51 s (75 k-points, bands at 3 k-points) on 16 vCPUs (AMD EPYC), summing to 2.9 min.", "HSE06 single point, 2 runs (8 atoms): 61 s (75 k-points) and 62 s (48 k-points) on 16 vCPUs (AMD EPYC).", "HSE06+SOC single point with band energies, 2 runs (8 atoms, 48 k-points): 2.8 min (bands at 1 k-point) and 3.3 min (bands at 5 k-points) on 32 vCPUs (AMD EPYC).", "Together these used 4.6 vCPU-hours."]}}